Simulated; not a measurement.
{"formula": "PbCu(CO3)2", "space_group": "P-1", "property": "magnetic ground state among collinear orders", "method": {"name": "r²SCAN", "program": "dft", "known_error": "On insulators without a U in our tests, it told rightly whether a magnet has a net moment or is an antiferromagnet in 124 of 135, missed measured ordered moments by 0.4 μB on average, and gave an order to 9 of 22 that really have none. Its competing phases and elements may have used any of our builds. Put on one zero, their energies agreed within 0.13 meV per atom in nine of ten, but about one magnetic run in fifty ended in another state."}, "notes": ["The moments are spins alone, and a site's is that within a sphere whose radius is about 0.4 of its atom's shortest bond.", "A label such as O1 counts that element's sites, in the structure's order.", "The values with spin–orbit coupling rest on a further run, with no atom moved and the spins started along c. All the others leave it out.", "r²SCAN binds monovalent Cu in oxides too weakly against divalent Cu and the metal, by about 0.1 eV for each Cu atom in our test against measurement. So it makes Cu₂O unstable against CuO and Cu, though the real one is stable."], "caution": "Some of these results are doubtful; see the notes after them.", "values": {"magnetic_order": "antiferromagnetic", "kind_of_order_is_decided_in_this_method": true, "net_moment_μB_per_formula_unit": 0.0, "site_moments_μB": {"Cu": [0.7, -0.7], "O1": [0.05, -0.05], "O2": [0.04, -0.04]}, "with_spin_orbit": {"sizes_of_spin_moments_μB": {"Cu": 0.7}}, "without_it_on_the_same_k_points": {"sizes_of_spin_moments_μB": {"Cu": 0.7}}, "list_of_orders_from_another_structure_or_filling": [{"order": "the ground state's order (spins opposed in none of the Cu–Cu pairs at 4.69 Å, none at 5.11 Å and all at 6.10 Å)", "energy_meV_per_magnetic_atom": -0.5}, {"order": "spins opposed in none of the Cu–Cu pairs at 4.69 Å, all at 5.11 Å and none at 6.10 Å", "energy_meV_per_magnetic_atom": -0.1}, {"order": "parallel spins", "energy_meV_per_magnetic_atom": 0}, {"order": "spins opposed in all of the Cu–Cu pairs at 4.69 Å, half at 5.11 Å and all at 6.10 Å", "energy_meV_per_magnetic_atom": 2.1}]}, "structure": {"cell": {"a": 4.689, "b": 5.107, "c": 6.097, "alpha": 69.71, "beta": 70.62, "gamma": 62.79}, "sites": [["Pb", "1a", 0, 0, 0], ["Cu", "1h", 0.5, 0.5, 0.5], ["C", "2i", 0.2015, 0.2835, 0.2801], ["O", "2i", 0.0946, 0.6642, 0.7276], ["O", "2i", 0.2524, 0.5042, 0.2965], ["O", "2i", 0.4279, 0.03, 0.2558]], "relaxed_in": "r²SCAN", "starting_structure": "a calculated one from the Alexandria database"}, "ground_state": {"method": "r²SCAN", "program": "dft", "energy_above_hull_meV_per_atom": 13}, "notes_on_the_results": {"notes": ["By their coarse meshes of k-points, the list's energies can be several meV off.", "The runs in the list of orders had another structure, spin state or filling of the orbitals than the ground state, so their energies don't measure the coupling of its spins.", "The crystal's relaxation began in space group R-3 with 10 atoms in the primitive cell, and didn't keep that symmetry.", "Spins are parallel out to 5.11 Å, and opposed in all of the Cu–Cu pairs at 6.10 Å and in all at 6.34 Å. The spins form alternating (001) layers, 5.6 Å apart.", "This is the lowest state found from 13 collinear starts. The list's distances and energies, per Cu, are from rougher runs with fewer k-points, on one structure close to the final one. With the two compared states relaxed and with the full k-points, this state lies 0.5 meV per Cu below parallel spins. The list leaves out further states, from +2.1 up.", "The starting structure's symmetry leaves electrons in a partly filled degenerate level, so strains that split it were tried too, and led to this state.", "Parallel spins gain 338 meV per Cu on leaving the crystal's symmetry, under which the electrons share a degenerate level's orbitals equally. That comes from filling some of those orbitals rather than others, together with the distortion, and mostly from the filling if the atoms hardly move. The comparison of the orders allows for it.", "Without a U, the gap in r²SCAN of a compound with moments on an open d shell can be several times too narrow."]}}